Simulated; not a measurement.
{"formula": "SiAs2", "space_group": "Pbam", "property": "doping limits", "method": {"name": "r²SCAN+rVV10 supercells of the charged native defects, at one k-point, corrected for their size, and set against HSE06's band edges", "program": "VASP 6.6.1, with our DFT code for the band edges and the permittivity, and pydefect 0.10.1 for the correction", "known_error": "Where two crystals' limits differed by 0.75 eV or more, the one with the lower value had reached the higher measured carrier density in 26 of 26 p-type pairs, mostly against three oxides, and 36 of 47 n-type ones, and in wide gaps the limits can be too hopeful by 0.7 eV or more."}, "notes": ["A limit is the Fermi level at which the first of these native defects costs nothing, and says nothing of whether a dopant dissolves or is shallow.", "The remaining notes are on the crystal's structure and ground state.", "The gap in r²SCAN+rVV10 is typically 20 to 30% too narrow, by our tests."], "structure": {"cell": {"a": 10.171, "b": 15.047, "c": 3.65}, "sites": [["Si", "4g", 0.0918, 0.1462, 0], ["Si", "4h", 0.1897, 0.7641, 0.5], ["As", "4g", 0.1671, 0.2942, 0], ["As", "4g", 0.2277, 0.5449, 0], ["As", "4h", 0.0472, 0.8896, 0.5], ["As", "4h", 0.0983, 0.6141, 0.5]], "relaxed_in": "r²SCAN+rVV10", "starting_structure": "a calculated one from the Materials Project"}, "values": {"host_band_gap_eV": 1.5, "p_type_limit_above_valence_band_eV": -0.18, "n_type_limit_below_conduction_band_eV": -0.45, "growth_for_these_limits": "the best for each doping"}, "ground_state": {"method": "r²SCAN+rVV10", "program": "our DFT code", "energy_above_hull_meV_per_atom": 0, "magnetic_order": "none"}, "notes_on_the_results": {"notes": ["The limits are from vacancies of Si and As; interstitial Si and As; the antisites Si on As and As on Si. Of the sites of As, only three were calculated. Net charges are in brackets, with any spin. The elements' usual charges are no guide here, so each is taken with its electrons paired at growing charges of both signs, up to one that is too great for it, and beyond 4 only as far as its ions' full charges lead. Unpaired electrons are tried where one of those states has a level for them. A listed state needn't be the defect's stable one anywhere in the gap, and at a high charge may include carriers that the host traps beside it. A defect that rebuilds its bonds in a way that wasn't calculated may cost less, which would make a limit too hopeful. The supercell has 72 atoms, and its images lie 10.2 Å apart. There, at one mean-value k-point, away from Γ, VASP relaxed 140 defect structures with PBEsol, and then, with r²SCAN+rVV10, each defect's best at each charge that it held. A relaxation stops, often at its first step in the second functional, once it is predicted to gain under 4 meV more in the first or 8 meV in the second, and that gain is counted. One that runs out of steps may have up to 50 meV left. The size correction (after Kumagai and Oba) uses a static permittivity of 9.1 to 12.5 by axis.", "Aligned by the mean electrostatic potential, HSE06's valence-band top lies 0.16 eV below r²SCAN+rVV10's, and its conduction-band bottom 0.19 eV above r²SCAN+rVV10's, whose gap is 1.15 eV with the supercell's settings. The chemical potentials are bounded by the crystal's competing phases, calculated in our DFT code with r²SCAN+rVV10 at 0 K. Any lower form of its own formula is ignored.", "p-type limit: −0.18 eV, counted from the valence-band top into the gap, and so inside the band. Only with the Fermi level there would As on Si (+) cost nothing. By HSE06's edges that is too near the edge to tell whether p-type doping is hindered. This is in the growth that favours p-type doping most, with chemical potentials, counted from the elements at 0 K, of −0.14 eV for Si and −0.09 eV for As, in equilibrium with solid SiAs (structure by analogy). The limit depends on how stable solid SiAs really is, for which only a predicted structure was used.", "In that growth, with the Fermi level at the valence-band top, the formation energies, in the order in which the donors would pin it, are 0.18 eV for As on Si (+), 1.74 eV for interstitial As (3+), 1.53 eV for interstitial Si (2+), 3.11 eV for interstitial Si (4+), 1.62 eV for interstitial As (2+, spin 1/2), 2.87 eV for the Si vacancy (2+), 1.50 eV for Si on As (+), 1.64 eV for interstitial As (+), 1.70 eV for the As vacancy (+), 2.29 eV for the Si vacancy (+, spin 1/2) and 2.68 eV for interstitial Si (+, spin 1/2). Where a defect costs more at a greater charge, by these energies it never takes that charge with the Fermi level in the gap. As on Si (+) has 4 As at 2.44 to 2.57 Å, where Si had 4 As at 2.38 to 2.44 Å.", "n-type limit: −0.45 eV, counted from the conduction-band bottom into the gap, and so inside the band. Only with the Fermi level there would the Si vacancy (2−) and Si on As (−) cost nothing. This is in the growth that favours n-type doping most, with chemical potentials, counted from the elements at 0 K, of −0.20 eV for Si and −0.06 eV for As.", "In that growth, with the Fermi level at the conduction-band bottom, the formation energies, in the order in which the acceptors would pin it, are 0.90 eV for the Si vacancy (2−), 0.45 eV for Si on As (−), 1.98 eV for the Si vacancy (4−), 1.65 eV for the Si vacancy (3−, spin 1/2), 1.78 eV for the As vacancy (3−), 1.06 eV for As on Si (−), 1.07 eV for the As vacancy (−), 2.66 eV for interstitial Si (2−), 1.36 eV for interstitial As (−), 1.44 eV for the Si vacancy (−, spin 1/2), 4.51 eV for interstitial As (3−), 3.41 eV for interstitial As (2−, spin 1/2) and 2.06 eV for interstitial Si (−, spin 1/2). Where a defect costs more at a greater charge, by these energies it never takes that charge with the Fermi level in the gap. For a lower form of interstitial As (3−) there is only a rough estimate from PBEsol, by which it would pin the Fermi level later. Around the Si vacancy (2−), its 4 nearest As (at first 2.38 to 2.44 Å away) move by up to 0.3 Å outwards and 0.8 Å inwards.", "The Si vacancy (4+), the Si vacancy (3+), the As vacancy (3+), the As vacancy (2+), interstitial Si (3+), Si on As (3+), Si on As (2+), As on Si (3+) and As on Si (2+) are left out, since each doesn't hold that charge here, and takes electrons from the valence band or from distant atoms. The As vacancy (2−), interstitial Si (4−), interstitial Si (3−), Si on As (3−), Si on As (2−), As on Si (3−) and As on Si (2−) are left out, since each doesn't hold that charge here, and gives electrons to the conduction band or to distant atoms. Whether a defect holds a charge was tested only in PBEsol or r²SCAN, so a state that is left out might be held with the Fermi level between r²SCAN's band edge and HSE06's. Both limits lie beyond r²SCAN's own band edges, so such a state could pin the Fermi level sooner. A hole or an electron in a wide orbital that is made of a band's own states is taken to move with that band's edge from r²SCAN to HSE06. The formation energies above include that change, which is 0.63 eV for the Si vacancy (2+), 0.32 eV for the Si vacancy (+, spin 1/2), 0.32 eV for interstitial Si (4+), 0.19 eV for interstitial Si (+, spin 1/2), 0.32 eV for Si on As (+), 0.77 eV for interstitial Si (2−), 0.19 eV for interstitial Si (−, spin 1/2), 0.77 eV for interstitial As (3−), 0.19 eV for interstitial As (2−, spin 1/2) and 0.39 eV for As on Si (−)."]}, "run_times": {"this_property": ["Our DFT code, r²SCAN single point (24 atoms, 20 k-points): 8 s on 16 vCPUs (AMD EPYC).", "Our DFT code, r²SCAN single point (24 atoms, 72 k-points): 31 s on 4 vCPUs (Intel Xeon 6975P-C).", "Our DFT code, r²SCAN single point with band energies, 4 runs (24 atoms): from 23 s (20 k-points, bands at 15 k-points) to 31 s (20 k-points, bands at 7 k-points) on 4 vCPUs, summing to 1.9 min.", "Our DFT code, HSE06 single point with band energies (24 atoms, 32 k-points, bands at 2 k-points): 4.0 min on 32 vCPUs (AMD EPYC).", "Our DFT code, r²SCAN DFPT Γ-point phonons, permittivity and Born charges with their ground state (24 atoms, 40 k-points, further k-points of its own for the field's response): 4.3 min on 16 vCPUs (AMD EPYC).", "pydefect, finite-size charge corrections, 164 runs: 2 to 3 s each on 4 vCPUs (AMD EPYC), summing to 6.5 min.", "Its runs, timed or not, include those on the perfect crystal, and any on an element, but not those behind its hull of competing phases."]}}